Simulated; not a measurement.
{"formula": "Rb3AuCl6", "space_group": "P2_1/c", "property": "relaxed structure and formation energy", "method": {"name": "r²SCAN+rVV10", "program": "dft"}, "notes": ["The values with spin–orbit coupling rest on a further run, with no atom moved. All the others leave it out.", "The hull is built from a list of measured and predicted phases of these elements, in the same method. Most of those were relaxed by a learned potential and then loosely by DFT, which in a few left the potential's cell as it was.", "In our tests the cohesive energies of 22 transition metals missed by 0.4 eV per atom on average, and a compound carries its elements' errors in proportion.", "A label such as Rb1 counts that element's sites, in the structure's order.", "The formation energy is relative to bcc Rb, fcc Au and Cl₂ molecules.", "In our tests on compounds of Rh, Ir, Pd, Pt or Au with oxygen or a halogen, the gap in r²SCAN+rVV10 was typically 30 to 50% narrower than HSE06's, which may itself be too wide."], "caution": "Some of these results are doubtful; see the notes after them.", "values": {"formation_energy_eV_per_atom": -1.604, "energy_above_hull_meV_per_atom": 19, "cohesive_energy_eV_per_atom": 3.02, "band_gap_eV": 1.85, "gap_is_direct": false, "least_direct_gap_eV": 1.87, "density_g_per_cm3": 3.69, "volume_Å3_per_atom": 30.0, "magnetic_order": "none", "formation_energy_with_spin_orbit_eV_per_atom": -1.609, "band_gap_with_spin_orbit_eV": 1.86, "least_direct_gap_with_spin_orbit_eV": 1.89, "dimensions_of_bonding": 3, "is_polar": false, "nearest_neighbours_Å": {"Au–Cl": 2.31, "Cl–Cl": 3.13, "Rb–Cl": 3.22}, "neighbours": {"Rb1": "8 Cl at 3.35 to 3.46 Å [distorted RbCl₈ cube]", "Rb2": "8 Cl at 3.22 to 3.52 Å", "Au": "6 Cl (4 at 2.31 and 2 at 3.26 Å) [AuCl₄ square]", "Cl1": "2 Au at 2.31 and 3.26 Å and 2 Rb at 3.22 and 3.52 Å", "Cl2": "1 Cl at 3.13 Å and 6 Rb at 3.26 to 3.47 Å", "Cl3": "1 Au at 2.31 Å and 4 Rb at 3.31 to 3.40 Å"}, "lowest_mixture_of_other_formulas": [{"formula": "RbAuCl4", "space_group": "C2/c", "share_of_atoms": 0.6, "formation_energy_eV_per_atom": -1.184, "structure_is_from": "the Materials Project"}, {"formula": "RbCl", "space_group": "Pm-3m", "share_of_atoms": 0.4, "formation_energy_eV_per_atom": -2.282, "structure_is_from": "the Materials Project"}], "energy_above_that_mixture_meV_per_atom": 19}, "structure": {"cell": {"a": 4.186, "b": 9.055, "c": 15.835, "beta": 91.07}, "sites": [["Rb", "2a", 0, 0, 0], ["Rb", "4e", -0.004, 0.2327, 0.7274], ["Au", "2d", 0.5, 0, 0.5], ["Cl", "4e", 0.1435, 0.0833, 0.3979], ["Cl", "4e", 0.4997, 0.5193, 0.671], ["Cl", "4e", 0.5052, 0.7293, 0.9364]], "relaxed_in": "r²SCAN+rVV10", "before_relaxation": {"source": "a calculated one from the Alexandria database", "space_group": "P2_1/c", "cell": {"a": 5.187, "b": 8.08, "c": 17.981, "beta": 105.03}, "sites": [["Rb", "2a", 0, 0, 0], ["Rb", "4e", 0.1993, 0.1501, 0.7216], ["Au", "2d", 0.5, 0, 0.5], ["Cl", "4e", 0.1607, 0.1436, 0.4129], ["Cl", "4e", 0.2182, 0.5388, 0.6843], ["Cl", "4e", 0.4189, 0.7347, 0.9221]]}}, "notes_on_the_results": {"notes": ["DFT reaches this structure both by itself and after a learned potential has taken the relaxation's first steps. No distortion of lower symmetry was looked for, except any that an order of spins or orbitals brings, so the crystal may be unstable against one.", "The crystal's relaxation moved far from the starting structure.", "Through its 6 Cl, Au shares edges with 2 Au. That count leaves out Rb.", "The RbCl in the mixture lies 5 meV per atom below its usual form, which is in space group Fm-3m (COD 9009736).", "No moments survive from a start with parallel spins.", "The band gap is indirect, from Γ to the zone-boundary point k = (0, 0.5, 0). The least direct gap lies at a point near k = (0, 0.27, 0). Here k is in the reciprocal axes of the conventional cell."], "on_the_method": {"known_error": "On compounds with a large volume per atom in our tests, it missed measured formation enthalpies by 0.06 eV per atom and volumes by 1.7% on average. Its competing phases and elements may have used any of our builds. Put on one zero, their energies agreed within 0.13 meV per atom in nine of ten, but about one magnetic run in fifty ended in another state."}}, "run_times": {"relaxation_and_ground_state": ["The learned potential PET-MAD, first guess at the structure, which DFT may not use (20 atoms): 12 s on 4 vCPUs (AMD EPYC).", "r²SCAN+rVV10 single point, 3 runs (20 atoms): from 9 s (12 k-points, spin-polarised) to 12 s (16 k-points, spin-polarised) on 16 vCPUs (Intel Xeon), summing to 32 s.", "r²SCAN+rVV10 single point (20 atoms, 12 k-points): 17 s on 4 vCPUs (Intel Xeon).", "r²SCAN+rVV10 relaxation, 4 runs (20 atoms): from 4 s (12 k-points, 2 steps) to 21 s (16 k-points, 10 steps) on 16 vCPUs, summing to 48 s.", "r²SCAN+rVV10 single point with band energies, 2 runs (20 atoms, 16 k-points): 16 s (bands at 32 k-points) and 19 s (bands at 55 k-points) on 16 vCPUs (Intel Xeon).", "r²SCAN+rVV10+SOC single point with band energies (20 atoms, 12 k-points, bands at 15 k-points): 43 s on 16 vCPUs (Intel Xeon).", "Together these used 44 vCPU-minutes."]}}